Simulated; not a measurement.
{"formula": "C12H8Cl5NO", "space_group": "P-1", "property": "Bader charges", "method": {"name": "r²SCAN+rVV10, with Bader's analysis of the density", "program": "our DFT code", "known_error": "In our tests on over 100 crystals, our DFT code's and VASP's mean charges of an element differed by 0.01 e in the median, and by about 0.3 e at most, in perchlorates, where our DFT code's match a calculation with all the electrons."}, "notes": ["Sites are numbered by element in the order of the structure's list, and are given only where an element's atoms differ by 0.05 e or more.", "A Bader charge is not an oxidation state: in a salt it's usually smaller, and in an alloy it also counts how the atoms share the space.", "Our own script averages the atoms' charges, and gives any maximum of the density on a bond between two like atoms of a non-metal or metalloid to those atoms.", "The remaining notes are on the crystal's structure and ground state.", "In a crystal of molecules, the gap in r²SCAN+rVV10 was typically 35 to 45% narrower than by G₀W₀ in our tests."], "values": {"mean_charges_e": {"C": 0.2, "H": 0.14, "O": -1.24, "N": -1.34, "Cl": -0.2}, "charges_of_unlike_sites_e": {"C1": 0.52, "C2": -0.01, "C3": 0.55, "C4": -0.03, "C5": 0.16, "C6": -0.04, "C7": -0.02, "C8": 0.15, "C9": 0.14, "C10": 0.12, "C11": 0.13, "C12": 0.79, "H1": 0.09, "H2": 0.08, "H3": 0.05, "H4": 0.08, "H5": 0.05, "H6": 0.08, "H7": 0.63, "H8": 0.04}, "mean_basin_volumes_Å3": {"C": 9.4, "H": 5.7, "O": 17.0, "N": 13.9, "Cl": 27.9}}, "structure": {"cell": {"a": 6.791, "b": 9.251, "c": 11.612, "alpha": 99.45, "beta": 104.98, "gamma": 105.15}, "sites": [["C", "2i", 0.0611, 0.324, 0.0483], ["C", "2i", 0.0898, 0.9019, 0.164], ["C", "2i", 0.1139, 0.1286, 0.9193], ["C", "2i", 0.1429, 0.7003, 0.0297], ["C", "2i", 0.2133, 0.4165, 0.4773], ["C", "2i", 0.2199, 0.8168, 0.1379], ["C", "2i", 0.2597, 0.0394, 0.8959], ["C", "2i", 0.2598, 0.3747, 0.5891], ["C", "2i", 0.2588, 0.5731, 0.4778], ["C", "2i", 0.3511, 0.4888, 0.6997], ["C", "2i", 0.3519, 0.6861, 0.5886], ["C", "2i", 0.402, 0.6471, 0.7025], ["H", "2i", 0.1289, 0.4129, 0.134], ["H", "2i", 0.1451, 0.9917, 0.2485], ["H", "2i", 0.2066, 0.9239, 0.911], ["H", "2i", 0.2385, 0.6306, 0.0052], ["H", "2i", 0.2596, 0.0237, 0.8007], ["H", "2i", 0.3794, 0.8406, 0.2014], ["H", "2i", 0.3919, 0.2565, 0.1249], ["H", "2i", 0.4234, 0.0972, 0.9573], ["O", "2i", 0.4859, 0.7584, 0.8049], ["N", "2i", 0.1857, 0.24, 0.0242], ["Cl", "2i", 0.0977, 0.2773, 0.3408], ["Cl", "2i", 0.2012, 0.6273, 0.3417], ["Cl", "2i", 0.2005, 0.183, 0.59], ["Cl", "2i", 0.3936, 0.4374, 0.8378], ["Cl", "2i", 0.4089, 0.8783, 0.5895]], "relaxed_in": "r²SCAN+rVV10", "starting_structure": "a measured one from the Crystallography Open Database"}, "ground_state": {"method": "r²SCAN+rVV10", "program": "our DFT code", "energy_above_hull_meV_per_atom": 266, "magnetic_order": "none"}, "run_times": {"this_property": ["Our DFT code, r²SCAN+rVV10 single point with Bader charges (54 atoms, 72 k-points): 26 s on 16 vCPUs (AMD EPYC)."]}}